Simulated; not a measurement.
{"formula": "Pm(OH)3", "space_group": "P6_3/m", "property": "relaxed structure and formation energy", "method": {"name": "r²SCAN", "program": "our DFT code", "known_error": "On compounds of trivalent lanthanides with 4f in the core in our tests, it missed measured volumes by 1.5% and five formation enthalpies by 0.1 eV per atom on average. Its competing phases and elements may have used any of our builds. Put on one zero, their energies agreed within 0.13 meV per atom in nine of ten, but about one magnetic run in fifty ended in another state."}, "notes": ["A learned potential took the relaxation's first steps, and DFT finished it. No distortion of lower symmetry was looked for, except any that an order of spins or orbitals brings, so the crystal may be unstable against one.", "The hull is built from a list of measured and predicted phases of these elements, in the same method. Most of those were relaxed by a learned potential and then loosely by DFT, which in a few left the potential's cell as it was.", "The density takes Pm's mass number as 145.", "The formation energy leaves out zero-point energy, which matters with so much hydrogen.", "The formation energy is relative to double hcp Pm, O₂ molecules and H₂ molecules.", "Pm is calculated as trivalent, with its 4f electrons held in the core, so their moment and levels are left out. Its PAW file is pslibrary's, regenerated with an added f projector that was set by agreement with VASP.", "Holding 4f in the core leaves false steps in formation energy from one lanthanide to the next. In our tests against measurement, and relative to La₂O₃, the sesquioxides in plain r²SCAN are bound too weakly by 0.4 eV for each Pr, 0.25 for Nd and 0.1 for Sm, and too strongly by up to 0.1 for Tb to Er and 0.2 for Tm. Gd's and Lu's, with 4f in the valence, are 0.15 and 0.2 too weak on that scale. The steps are smaller in alloys. The energy above the hull mostly cancels these steps. A frozen 4f shell overstates the lanthanides' contraction. In our r²SCAN tests against measured cells, insulators' volumes were typically 2% too large with Pr or Nd and 1 to 2% too small with Dy to Tm, against 0.5% too large with Y, La or Lu.", "Promethium has no stable isotope, so this crystal is radioactive.", "The gap in r²SCAN is usually too narrow, but the 4f levels that are left out, above all Pr's and Tb's, can really lie inside a wide gap, and make the real one narrower still."], "structure": {"cell": {"a": 6.404, "c": 3.687}, "sites": [["Pm", "2c", "1/3", "2/3", 0.25], ["O", "6h", 0.3931, 0.0822, 0.25], ["H", "6h", 0.2754, 0.1337, 0.25]], "relaxed_in": "r²SCAN", "before_relaxation": {"source": "a guess, made by putting other elements into another crystal's structure, and relaxing or resizing it with learned potentials", "space_group": "P6_3/m", "cell": {"a": 6.404, "c": 3.661}, "sites": [["Pm", "2c", "1/3", "2/3", 0.25], ["O", "6h", 0.3933, 0.0813, 0.25], ["H", "6h", 0.2722, 0.1296, 0.25]]}}, "values": {"formation_energy_eV_per_atom": -2.083, "energy_above_hull_meV_per_atom": 0, "band_gap_eV": 4.31, "gap_is_direct": true, "least_direct_gap_eV": 4.31, "density_g_per_cm3": 4.97, "volume_Å3_per_atom": 9.35, "magnetic_order_without_4f_moments": "none", "dimensions_of_bonding": 3, "is_polar": false, "nearest_neighbours_Å": {"O–H": 0.96, "Pm–O": 2.49}, "neighbours": {"Pm": "9 O (3 at 2.49 and 6 at 2.50 Å) [PmO₉ tricapped trigonal prism]", "O": "1 H at 0.96 Å and 3 Pm (1 at 2.49 and 2 at 2.50 Å)", "H": "1 O at 0.96 Å, facing 2 O at 2.41 Å (O–H···O 115°)"}, "shortest_distances_of_other_pairs_Å": {"Pm–Pm": 3.69}, "lowest_mixture_of_other_formulas": [{"formula": "PmO(OH)", "space_group": "P2_1", "share_of_atoms": 0.571, "formation_energy_eV_per_atom": -2.774, "structure_is_by_analogy": true}, {"formula": "H2O", "space_group": "Cmc2_1", "share_of_atoms": 0.429, "formation_energy_eV_per_atom": -1.045, "structure_is_from": "the Materials Project"}], "energy_above_that_mixture_meV_per_atom": -51}, "notes_on_the_results": {"notes": ["Through its 9 O, Pm shares faces with 2 Pm, and edges with 6 Pm.", "Learned potentials relaxed some other structures of this formula and put them higher, and DFT didn't calculate them, so one may still be lower. The nearest are in space groups P-1 and P2_1/m, and are estimated to lie about 5 and 5 meV per atom higher.", "The relaxed crystal is itself among the listed phases, one built by analogy with a form of SmO₃H₃.", "No moments survive from a start with parallel spins.", "The band gap is direct, at Γ."]}, "run_times": {"relaxation_and_ground_state": ["The learned potential PET-OMat, first guess at the structure, which DFT may not use (14 atoms): 12 s on 4 vCPUs (Intel Xeon).", "Our DFT code, r²SCAN single point, 2 runs (14 atoms): 9 s (96 k-points, spin-polarised) and 9 s (360 k-points) on 4 vCPUs (Intel Xeon).", "Our DFT code, r²SCAN relaxation (14 atoms, 96 k-points, 7 steps): 18 s on 4 vCPUs (Intel Xeon).", "Our DFT code, r²SCAN single point with band energies, 2 runs (14 atoms, 96 k-points): 7 s (bands at 3 k-points) and 10 s (bands at 86 k-points) on 4 vCPUs (Intel Xeon).", "Together these used 4.3 vCPU-minutes."]}}